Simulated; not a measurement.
{"formula": "Ba4PtAu", "space_group": "C2/c", "property": "Mössbauer parameters", "of": {"nucleus": "197Au"}, "method": {"name": "r²SCAN+rVV10", "program": "dft", "known_error": "Those of linear gold(I) were 11 to 38% too small, and those of square-planar gold(III) up to 1.9 mm/s off, most of all where the measured one is near zero."}, "notes": ["Spin–orbit coupling is left out, which can move the gradients at and beside Pt and Au. In our tests it moved some heavy elements' by next to nothing, and Bi's in Bi₂Se₃ by over half.", "The line was fitted to shifts from −1.47 to +2.45 mm/s, so one outside that range may be further off."], "values": {"sites": {"Au": {"isomer_shift_mm_per_s": null, "quadrupole_splitting_mm_per_s": 0.35, "Vzz_1e21_V_per_m2": 3.23, "asymmetry": 0.44, "Vzz_axis": "at 43° to its shortest bond (to Ba)"}}}, "structure": {"cell": {"a": 9.325, "b": 18.365, "c": 7.915, "beta": 125.81}, "sites": [["Ba", "8f", 0.2392, 0.1822, 0.2489], ["Ba", "8f", 0.2375, 0.053, 0.7379], ["Pt", "4e", 0, 0.0684, 0.25], ["Au", "4e", 0, 0.5688, 0.25]], "relaxed_in": "r²SCAN+rVV10", "starting_structure": "a calculated one from the Alexandria database"}, "ground_state": {"method": "r²SCAN+rVV10", "program": "dft", "energy_above_hull_meV_per_atom": 33, "magnetic_order": "none"}, "notes_on_the_results": {"notes": ["The parameters are for atoms at rest. Velocities are for the γ ray of 77.3 keV. The splitting has the sign of eQVzz, for the ground level's tabulated quadrupole moment Q of +547 mb (Stone, IAEA, INDC(NDS)-0833, 2021).", "At Au the isomer shift comes out as +8.98 mm/s.", "At Au, a coarser mesh of k-points changes the quadrupole splitting by 0.02 mm/s.", "By Löwdin's projections in the DFT code, Au's d orbitals hold 9.70 electrons, and dxy + dx²−y² − (dxz + dyz)/2 − dz² is +0.01, with z along the axis of Vzz. These counts move charge from anions to cations, so they compare only between sites with like neighbours, and to about 0.03 electron. A positive imbalance makes Vzz more positive, but uneven p orbitals, which aren't counted, often outweigh it.", "The isomer shift is against a source in Pt, from the density at the nucleus by a straight line that is fitted to the measured shifts of 12 sites. It misses those by nearly a fifth of their range, so the shift isn't given as a value."]}, "run_times": {"this_property": ["r²SCAN+rVV10 single point with electric field gradients (12 atoms, 384 k-points): 81 s on 16 vCPUs (Intel Xeon).", "r²SCAN+rVV10 single point with electric field gradients on a coarser k-mesh as a check (12 atoms, 189 k-points): 1.7 min on 4 vCPUs (Intel Xeon).", "r²SCAN+rVV10 single point (12 atoms, 189 k-points): 37 s on 16 vCPUs (AMD EPYC).", "Together these used 38 vCPU-minutes."]}}